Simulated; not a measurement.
{"material": "amorphous Ga₀.₈Ti₀.₂O₁.₆ on GaN", "family": "amorphous insulators on GaN and silicon carbide", "design": {"channel": "GaN", "host": "Ga", "guest": "Ti", "share": 0.2, "nitrogen": 0}, "what": "one periodic stack of amorphous Ga₀.₈Ti₀.₂O₁.₆ and GaN(0001), with two interfaces", "formula": "Ga160Ti10H18N120O89", "method": "Quenched from the melt with the learned potential PET-MAD, and partly relaxed in r²SCAN with the channel's inner planes held. The barriers use this stack's line-up, HSE06 edges for the channel, and dielectric-dependent PBE0 edges for the vibrating glass. The channel is two mirrored halves, whose backs are capped with hydrogen and face each other across a gap.", "check_against_measurements": {"summary": "Barriers for holes were compared with 18 photoemission values from three groups, mostly of simple oxides on GaN. A change of insulator within one group's values was 0.63 eV off, against 1.03 eV for predicting no change, but among the metal oxides alone it was hardly better than predicting no change. Barriers for electrons failed the same check (1.6 eV off, no better than no change), and oxynitrides, the interface's own dipole and the other properties are unchecked.", "properties": {"barrier for holes": {"bar": "missed, with an error in a change of 0.63 eV, where 0.5 was allowed and predicting no change gives 1.03", "least_change_taken_as_resolved": "0.65 eV"}}, "failed": {"barrier for electrons": "an error in a change of 1.63 eV, against a bar of 0.50 and 1.60 for predicting no change"}}, "known_limit": "Against 12 measured cases on GaN and SiC, ten of this method's conduction edges were within about 0.8 eV, as often high as low. MgO's was about 3 eV too low, and that of an oxide of Al and Ti 1.5 eV too high. So a change in the barrier for electrons between insulators was no better than predicting none.", "caveats": ["By our own rule, a cell is partly crystallised if its cations' strongest Bragg peak is over half a perfect crystal's. Glassy ones have 0.15 to 0.4 of it, and some lie between.", "The hybrid's gaps of these glasses can miss those of real films by about 2 eV either way. Silica's is 9.9 eV against a measured 8.9 (Afanas'ev and Stesmans, 2000), and MgO's barriers on GaN are 2.3 eV for holes and 0.1 for electrons, against a measured 1.2 and 2.8 (Supardan and colleagues, 2019)."], "against_photoemission": "This very pair wasn't compared. In the check's Ga₂O₃ on GaN, the insulator's conduction edge over the channel's valence edge is 0.38 eV below one group's measured value, and the barrier for holes is within 0.1 eV of one group's measured value. This design may miss by another amount.", "quench_ps": 13.8, "partly_crystallised": false, "strongest_bragg_peak_of_the_cations": 0.187, "barriers_ev": {"electrons": 0.644, "holes": 1.215}, "r2scan_gap_at_one_k_point_ev": 2.422, "largest_force_left_ev_angstrom": 0.098, "structure_from_learned_potential": {"lattice_angstrom": [[9.567, 5.524, 0.0], [-9.567, 5.524, 0.0], [0.0, 0.0, 47.596]], "sites_fractional": [["Ga", 0.9963, 0.4947, 0.5897], ["Ga", 0.1561, 0.8201, 0.5858], ["Ga", 0.9975, 0.9921, 0.5904], ["Ga", 0.1609, 0.3285, 0.5904], ["Ga", 0.329, 0.6579, 0.5893], ["Ga", 0.3273, 0.1561, 0.5897], ["Ga", 0.4924, 0.4939, 0.5878], ["Ga", 0.6632, 0.8292, 0.5879], ["Ga", 0.4976, 0.9924, 0.5916], ["Ga", 0.6588, 0.3265, 0.5908], ["Ga", 0.8255, 0.6608, 0.5891], ["Ga", 0.8316, 0.1652, 0.5893], ["N", 0.1625, 0.657, 0.5748], ["N", 0.3299, 0.9904, 0.5763], ["N", 0.1628, 0.1614, 0.577], ["N", 0.3257, 0.4916, 0.575], ["N", 0.4952, 0.8272, 0.576], ["N", 0.4929, 0.325, 0.5764], ["N", 0.6603, 0.6617, 0.575], ["N", 0.8331, 0.9975, 0.5766], ["N", 0.662, 0.1621, 0.5769], ["N", 0.8278, 0.4932, 0.5769], ["N", 0.9904, 0.8256, 0.5747], ["N", 0.9961, 0.3291, 0.5758], ["Ga", 0.1663, 0.6646, 0.5344], ["Ga", 0.334, 0.9992, 0.5351], ["Ga", 0.1663, 0.1664, 0.5356], ["Ga", 0.332, 0.4989, 0.5347], ["Ga", 0.4989, 0.8327, 0.5351], ["Ga", 0.4993, 0.3321, 0.5352], ["Ga", 0.6661, 0.6662, 0.5345], ["Ga", 0.834, 0.0, 0.5353], ["Ga", 0.6659, 0.1661, 0.5356], ["Ga", 0.8328, 0.499, 0.5355], ["Ga", 0.9981, 0.8326, 0.5343], ["Ga", 0.9999, 0.333, 0.5351], ["N", 0.0, 0.5, 0.5215], ["N", 0.1667, 0.8333, 0.5215], ["N", 0.0, 0.0, 0.5215], ["N", 0.1667, 0.3333, 0.5215], ["N", 0.3333, 0.6667, 0.5215], ["N", 0.3333, 0.1667, 0.5215], ["N", 0.5, 0.5, 0.5215], ["N", 0.6667, 0.8333, 0.5215], ["N", 0.5, 0.0, 0.5215], ["N", 0.6667, 0.3333, 0.5215], ["N", 0.8333, 0.6667, 0.5215], ["N", 0.8333, 0.1667, 0.5215], ["Ga", 0.0, 0.5, 0.4804], ["Ga", 0.1667, 0.8333, 0.4804], ["Ga", 0.0, 0.0, 0.4804], ["Ga", 0.1667, 0.3333, 0.4804], ["Ga", 0.3333, 0.6667, 0.4804], ["Ga", 0.3333, 0.1667, 0.4804], ["Ga", 0.5, 0.5, 0.4804], ["Ga", 0.6667, 0.8333, 0.4804], ["Ga", 0.5, 0.0, 0.4804], ["Ga", 0.6667, 0.3333, 0.4804], ["Ga", 0.8333, 0.6667, 0.4804], ["Ga", 0.8333, 0.1667, 0.4804], ["N", 0.1667, 0.6667, 0.4669], ["N", 0.3333, 1.0, 0.4669], ["N", 0.1667, 0.1667, 0.4669], ["N", 0.3333, 0.5, 0.4669], ["N", 0.5, 0.8333, 0.4669], ["N", 0.5, 0.3333, 0.4669], ["N", 0.6667, 0.6667, 0.4669], ["N", 0.8333, 1.0, 0.4669], ["N", 0.6667, 0.1667, 0.4669], ["N", 0.8333, 0.5, 0.4669], ["N", 0.0, 0.8333, 0.4669], ["N", 1.0, 0.3333, 0.4669], ["Ga", 0.1667, 0.6667, 0.4258], ["Ga", 0.3333, 1.0, 0.4258], ["Ga", 0.1667, 0.1667, 0.4258], ["Ga", 0.3333, 0.5, 0.4258], ["Ga", 0.5, 0.8333, 0.4258], ["Ga", 0.5, 0.3333, 0.4258], ["Ga", 0.6667, 0.6667, 0.4258], ["Ga", 0.8333, 1.0, 0.4258], ["Ga", 0.6667, 0.1667, 0.4258], ["Ga", 0.8333, 0.5, 0.4258], ["Ga", 0.0, 0.8333, 0.4258], ["Ga", 1.0, 0.3333, 0.4258], ["N", 0.0, 0.5, 0.4123], ["N", 0.1667, 0.8333, 0.4123], ["N", 0.0, 0.0, 0.4123], ["N", 0.1667, 0.3333, 0.4123], ["N", 0.3333, 0.6667, 0.4123], ["N", 0.3333, 0.1667, 0.4123], ["N", 0.5, 0.5, 0.4123], ["N", 0.6667, 0.8333, 0.4123], ["N", 0.5, 0.0, 0.4123], ["N", 0.6667, 0.3333, 0.4123], ["N", 0.8333, 0.6667, 0.4123], ["N", 0.8333, 0.1667, 0.4123], ["Ga", 0.0, 0.5, 0.3712], ["Ga", 0.1667, 0.8333, 0.3712], ["Ga", 0.0, 0.0, 0.3712], ["Ga", 0.1667, 0.3333, 0.3712], ["Ga", 0.3333, 0.6667, 0.3712], ["Ga", 0.3333, 0.1667, 0.3712], ["Ga", 0.5, 0.5, 0.3712], ["Ga", 0.6667, 0.8333, 0.3712], ["Ga", 0.5, 0.0, 0.3712], ["Ga", 0.6667, 0.3333, 0.3712], ["Ga", 0.8333, 0.6667, 0.3712], ["Ga", 0.8333, 0.1667, 0.3712], ["N", 0.1667, 0.6667, 0.3578], ["N", 0.3333, 1.0, 0.3578], ["N", 0.1667, 0.1667, 0.3578], ["N", 0.3333, 0.5, 0.3578], ["N", 0.5, 0.8333, 0.3578], ["N", 0.5, 0.3333, 0.3578], ["N", 0.6667, 0.6667, 0.3578], ["N", 0.8333, 1.0, 0.3578], ["N", 0.6667, 0.1667, 0.3578], ["N", 0.8333, 0.5, 0.3578], ["N", 0.0, 0.8333, 0.3578], ["N", 1.0, 0.3333, 0.3578], ["H", 0.3333, 1.0, 0.3363], ["H", 0.1667, 0.1667, 0.3363], ["H", 0.3333, 0.5, 0.3363], ["H", 0.5, 0.8333, 0.3363], ["H", 0.6667, 0.6667, 0.3363], ["H", 0.6667, 0.1667, 0.3363], ["H", 0.8333, 0.5, 0.3363], ["H", 0.0, 0.8333, 0.3363], ["H", 1.0, 0.3333, 0.3363], ["Ga", 0.0071, 0.5024, 0.0017], ["Ga", 0.1728, 0.8363, 0.9989], ["Ga", 0.9979, 0.9949, 0.0004], ["Ga", 0.1728, 0.3363, 0.997], ["Ga", 0.3354, 0.6698, 0.0025], ["Ga", 0.3425, 0.1699, 0.0013], ["Ga", 0.5065, 0.4986, 0.9987], ["Ga", 0.6642, 0.834, 0.0003], ["Ga", 0.5013, 0.9993, 0.0003], ["Ga", 0.6789, 0.3337, 0.0028], ["Ga", 0.8426, 0.6663, 0.9969], ["Ga", 0.837, 0.1677, 0.0012], ["N", 0.169, 0.6704, 0.0146], ["N", 0.3353, 0.0015, 0.014], ["N", 0.1697, 0.1679, 0.0111], ["N", 0.3383, 0.4994, 0.0123], ["N", 0.5011, 0.8341, 0.0151], ["N", 0.5092, 0.3357, 0.0141], ["N", 0.6732, 0.6683, 0.011], ["N", 0.8334, 0.9991, 0.014], ["N", 0.669, 0.1629, 0.0145], ["N", 0.8405, 0.5027, 0.0145], ["N", 0.0042, 0.8323, 0.0131], ["N", 0.0079, 0.3337, 0.0132], ["Ga", 0.1668, 0.6678, 0.055], ["Ga", 0.3331, 0.9994, 0.0546], ["Ga", 0.1667, 0.1671, 0.0537], ["Ga", 0.3338, 0.4991, 0.054], ["Ga", 0.5005, 0.8339, 0.0552], ["Ga", 0.5013, 0.334, 0.0548], ["Ga", 0.6682, 0.6669, 0.0533], ["Ga", 0.8331, 0.9996, 0.0546], ["Ga", 0.6666, 0.1655, 0.0551], ["Ga", 0.8346, 0.5013, 0.0549], ["Ga", 0.0004, 0.8323, 0.0539], ["Ga", 0.0015, 0.3333, 0.0544], ["N", 0.0, 0.5, 0.068], ["N", 0.1667, 0.8333, 0.068], ["N", 0.0, 0.0, 0.068], ["N", 0.1667, 0.3333, 0.068], ["N", 0.3333, 0.6667, 0.068], ["N", 0.3333, 0.1667, 0.068], ["N", 0.5, 0.5, 0.068], ["N", 0.6667, 0.8333, 0.068], ["N", 0.5, 0.0, 0.068], ["N", 0.6667, 0.3333, 0.068], ["N", 0.8333, 0.6667, 0.068], ["N", 0.8333, 0.1667, 0.068], ["Ga", 0.0, 0.5, 0.1091], ["Ga", 0.1667, 0.8333, 0.1091], ["Ga", 0.0, 0.0, 0.1091], ["Ga", 0.1667, 0.3333, 0.1091], ["Ga", 0.3333, 0.6667, 0.1091], ["Ga", 0.3333, 0.1667, 0.1091], ["Ga", 0.5, 0.5, 0.1091], ["Ga", 0.6667, 0.8333, 0.1091], ["Ga", 0.5, 0.0, 0.1091], ["Ga", 0.6667, 0.3333, 0.1091], ["Ga", 0.8333, 0.6667, 0.1091], ["Ga", 0.8333, 0.1667, 0.1091], ["N", 0.1667, 0.6667, 0.1226], ["N", 0.3333, 1.0, 0.1226], ["N", 0.1667, 0.1667, 0.1226], ["N", 0.3333, 0.5, 0.1226], ["N", 0.5, 0.8333, 0.1226], ["N", 0.5, 0.3333, 0.1226], ["N", 0.6667, 0.6667, 0.1226], ["N", 0.8333, 1.0, 0.1226], ["N", 0.6667, 0.1667, 0.1226], ["N", 0.8333, 0.5, 0.1226], ["N", 0.0, 0.8333, 0.1226], ["N", 1.0, 0.3333, 0.1226], ["Ga", 0.1667, 0.6667, 0.1637], ["Ga", 0.3333, 1.0, 0.1637], ["Ga", 0.1667, 0.1667, 0.1637], ["Ga", 0.3333, 0.5, 0.1637], ["Ga", 0.5, 0.8333, 0.1637], ["Ga", 0.5, 0.3333, 0.1637], ["Ga", 0.6667, 0.6667, 0.1637], ["Ga", 0.8333, 1.0, 0.1637], ["Ga", 0.6667, 0.1667, 0.1637], ["Ga", 0.8333, 0.5, 0.1637], ["Ga", 0.0, 0.8333, 0.1637], ["Ga", 1.0, 0.3333, 0.1637], ["N", 0.0, 0.5, 0.1771], ["N", 0.1667, 0.8333, 0.1771], ["N", 0.0, 0.0, 0.1771], ["N", 0.1667, 0.3333, 0.1771], ["N", 0.3333, 0.6667, 0.1771], ["N", 0.3333, 0.1667, 0.1771], ["N", 0.5, 0.5, 0.1771], ["N", 0.6667, 0.8333, 0.1771], ["N", 0.5, 0.0, 0.1771], ["N", 0.6667, 0.3333, 0.1771], ["N", 0.8333, 0.6667, 0.1771], ["N", 0.8333, 0.1667, 0.1771], ["Ga", 0.0, 0.5, 0.2183], ["Ga", 0.1667, 0.8333, 0.2183], ["Ga", 0.0, 0.0, 0.2183], ["Ga", 0.1667, 0.3333, 0.2183], ["Ga", 0.3333, 0.6667, 0.2183], ["Ga", 0.3333, 0.1667, 0.2183], ["Ga", 0.5, 0.5, 0.2183], ["Ga", 0.6667, 0.8333, 0.2183], ["Ga", 0.5, 0.0, 0.2183], ["Ga", 0.6667, 0.3333, 0.2183], ["Ga", 0.8333, 0.6667, 0.2183], ["Ga", 0.8333, 0.1667, 0.2183], ["N", 0.1667, 0.6667, 0.2317], ["N", 0.3333, 1.0, 0.2317], ["N", 0.1667, 0.1667, 0.2317], ["N", 0.3333, 0.5, 0.2317], ["N", 0.5, 0.8333, 0.2317], ["N", 0.5, 0.3333, 0.2317], ["N", 0.6667, 0.6667, 0.2317], ["N", 0.8333, 1.0, 0.2317], ["N", 0.6667, 0.1667, 0.2317], ["N", 0.8333, 0.5, 0.2317], ["N", 0.0, 0.8333, 0.2317], ["N", 1.0, 0.3333, 0.2317], ["H", 0.3333, 1.0, 0.2531], ["H", 0.1667, 0.1667, 0.2531], ["H", 0.3333, 0.5, 0.2531], ["H", 0.5, 0.8333, 0.2531], ["H", 0.6667, 0.6667, 0.2531], ["H", 0.6667, 0.1667, 0.2531], ["H", 0.8333, 0.5, 0.2531], ["H", 0.0, 0.8333, 0.2531], ["H", 1.0, 0.3333, 0.2531], ["O", 0.9275, 0.0996, 0.865], ["Ga", 0.8312, 0.3817, 0.7044], ["O", 0.5759, 0.1885, 0.8155], ["Ga", 0.4047, 0.0594, 0.8317], ["O", 0.1341, 0.529, 0.7999], ["Ga", 0.7881, 0.5305, 0.7912], ["O", 0.6742, 0.836, 0.6271], ["Ga", 0.709, 0.0021, 0.6455], ["O", 0.4218, 0.6377, 0.9217], ["O", 0.4755, 0.8363, 0.76], ["O", 0.4049, 0.91, 0.8108], ["Ga", 0.9939, 0.2407, 0.8408], ["Ga", 0.5124, 0.301, 0.8883], ["O", 0.5339, 0.991, 0.6294], ["Ga", 0.993, 0.3334, 0.6487], ["Ga", 0.3422, 0.0084, 0.9393], ["Ga", 0.4683, 0.4343, 0.7604], ["O", 0.7302, 0.1957, 0.8738], ["O", 0.377, 0.1878, 0.9621], ["Ga", 0.7684, 0.1006, 0.7025], ["O", 0.1506, 0.2645, 0.8219], ["O", 0.3839, 0.3577, 0.9062], ["Ti", 0.1636, 0.9476, 0.644], ["O", 0.746, 0.7226, 0.6754], ["Ga", 0.1752, 0.3919, 0.7904], ["Ga", 0.3735, 0.9162, 0.7728], ["O", 0.2595, 0.831, 0.6634], ["Ga", 0.6002, 0.2364, 0.7781], ["Ga", 0.5743, 0.5874, 0.702], ["O", 0.7705, 0.0493, 0.7396], ["O", 0.5084, 0.4603, 0.9607], ["O", 0.6739, 0.0159, 0.9128], ["Ga", 0.1958, 0.9097, 0.7153], ["O", 0.0483, 0.4114, 0.8581], ["O", 0.9803, 0.4581, 0.7288], ["Ti", 0.8025, 0.5739, 0.853], ["O", 0.9465, 0.9644, 0.9634], ["O", 0.4564, 0.1321, 0.6763], ["O", 0.154, 0.6046, 0.9155], ["O", 0.533, 0.945, 0.8577], ["Ga", 0.8028, 0.002, 0.9468], ["O", 0.9869, 0.6009, 0.8604], ["Ga", 0.4467, 0.9647, 0.6655], ["O", 0.632, 0.4557, 0.9154], ["O", 0.4755, 0.5036, 0.6259], ["O", 0.7868, 0.6669, 0.8797], ["O", 0.3103, 0.6365, 0.6275], ["Ti", 0.7741, 0.8186, 0.8075], ["Ga", 0.243, 0.5387, 0.9389], ["Ga", 0.6135, 0.6658, 0.6454], ["O", 0.0251, 0.7423, 0.7183], ["O", 0.0284, 0.4983, 0.9631], ["Ti", 0.8082, 0.6402, 0.9199], ["O", 0.5935, 0.4444, 0.6732], ["Ga", 0.0809, 0.6428, 0.7439], ["O", 0.6133, 0.9815, 0.6794], ["Ti", 0.8466, 0.1326, 0.894], ["O", 0.4734, 0.9854, 0.9624], ["Ga", 0.1281, 0.0912, 0.8158], ["O", 0.3149, 0.3046, 0.6684], ["O", 0.9242, 0.6341, 0.7665], ["O", 0.9505, 0.9582, 0.814], ["Ti", 0.9017, 0.8931, 0.6835], ["O", 0.383, 0.919, 0.7107], ["O", 0.2072, 0.3583, 0.9553], ["O", 0.1484, 0.3367, 0.6291], ["O", 0.7032, 0.7102, 0.9295], ["Ga", 0.3123, 0.4711, 0.6506], ["O", 0.8977, 0.8908, 0.7207], ["O", 0.7529, 0.7726, 0.7688], ["O", 0.8387, 0.449, 0.8195], ["O", 0.6341, 0.3288, 0.6299], ["Ga", 0.7274, 0.2715, 0.8393], ["O", 0.3261, 0.6859, 0.9646], ["O", 0.8765, 0.6447, 0.9601], ["O", 0.8476, 0.178, 0.9622], ["Ga", 0.5637, 0.3248, 0.9457], ["O", 0.8977, 0.2736, 0.6846], ["Ti", 0.7443, 0.4934, 0.6519], ["O", 0.1801, 0.8434, 0.9595], ["Ti", 0.864, 0.7282, 0.7394], ["O", 0.8531, 0.0199, 0.675], ["Ga", 0.0185, 0.9479, 0.9285], ["O", 0.8697, 0.5087, 0.6769], ["Ga", 0.5238, 0.5507, 0.9254], ["Ga", 0.4092, 0.7665, 0.7242], ["Ga", 0.0314, 0.5192, 0.8297], ["Ga", 0.0526, 0.6696, 0.9409], ["O", 0.027, 0.9679, 0.6281], ["Ga", 0.2791, 0.2637, 0.7064], ["Ga", 0.4715, 0.8285, 0.9417], ["O", 0.4464, 0.4147, 0.7231], ["O", 0.1565, 0.4931, 0.671], ["Ga", 0.4778, 0.1223, 0.7166], ["O", 0.5111, 0.1815, 0.9178], ["O", 0.3225, 0.1182, 0.6285], ["O", 0.5622, 0.7367, 0.7228], ["O", 0.9118, 0.0258, 0.9155], ["O", 0.0982, 0.9416, 0.68], ["O", 0.7097, 0.3295, 0.9641], ["O", 0.9989, 0.4916, 0.6291], ["Ga", 0.2772, 0.2527, 0.9362], ["O", 0.4671, 0.6082, 0.6729], ["O", 0.6391, 0.867, 0.9626], ["Ga", 0.1696, 0.6539, 0.6452], ["O", 0.608, 0.4109, 0.7765], ["O", 0.2676, 0.0623, 0.8115], ["O", 0.1437, 0.2959, 0.7175], ["O", 0.3952, 0.9022, 0.9135], ["O", 0.4662, 0.099, 0.7576], ["O", 0.0002, 0.7833, 0.9158], ["O", 0.7175, 0.5899, 0.7249], ["Ga", 0.564, 0.8994, 0.822], ["Ga", 0.8716, 0.3506, 0.944], ["O", 0.7737, 0.6341, 0.6267], ["O", 0.2053, 0.069, 0.9242], ["Ti", 0.8388, 0.1655, 0.7778], ["O", 0.7829, 0.6526, 0.8181], ["O", 0.7773, 0.283, 0.7698], ["O", 0.435, 0.1196, 0.8682], ["O", 0.3559, 0.4576, 0.7821], ["O", 0.6734, 0.2198, 0.7144], ["O", 0.1135, 0.7803, 0.6234], ["O", 0.021, 0.2462, 0.7733], ["O", 0.9484, 0.3072, 0.9116], ["O", 0.2063, 0.833, 0.7552], ["O", 0.2335, 0.6193, 0.7277], ["Ti", 0.5381, 0.0343, 0.8892], ["Ga", 0.6595, 0.8671, 0.7534], ["Ga", 0.4545, 0.2695, 0.6543], ["O", 0.6544, 0.3913, 0.8598], ["Ga", 0.1246, 0.4433, 0.7097], ["O", 0.8434, 0.1708, 0.6285], ["O", 0.886, 0.4995, 0.9177], ["O", 0.8468, 0.2149, 0.8187], ["Ga", 0.009, 0.4873, 0.8912], ["O", 0.7087, 0.9695, 0.7921], ["O", 0.293, 0.1091, 0.7198], ["O", 0.6192, 0.7715, 0.8273]]}, "structure_after_r2scan": {"lattice_angstrom": [[9.567, 5.524, 0.0], [-9.567, 5.524, 0.0], [0.0, 0.0, 47.596]], "sites_fractional": [["Ga", 0.9971, 0.4988, 0.5897], ["Ga", 0.1567, 0.8239, 0.5864], ["Ga", 0.9982, 0.996, 0.5905], ["Ga", 0.162, 0.3331, 0.5907], ["Ga", 0.3304, 0.6629, 0.5891], ["Ga", 0.3285, 0.161, 0.5897], ["Ga", 0.4937, 0.499, 0.5877], ["Ga", 0.6646, 0.8343, 0.5881], ["Ga", 0.4993, 0.9972, 0.5914], ["Ga", 0.6597, 0.3299, 0.5903], ["Ga", 0.8264, 0.6652, 0.589], ["Ga", 0.8332, 0.1699, 0.5893], ["N", 0.1632, 0.6613, 0.575], ["N", 0.3304, 0.9944, 0.5767], ["N", 0.1635, 0.1656, 0.5772], ["N", 0.3265, 0.4959, 0.5751], ["N", 0.4967, 0.8317, 0.576], ["N", 0.4938, 0.3296, 0.5763], ["N", 0.6617, 0.6664, 0.5751], ["N", 0.8344, 0.0019, 0.5767], ["N", 0.6635, 0.1658, 0.5766], ["N", 0.8285, 0.4976, 0.5769], ["N", 0.9918, 0.8297, 0.5749], ["N", 0.9977, 0.3336, 0.5758], ["Ga", 0.1663, 0.6653, 0.5345], ["Ga", 0.334, 0.9996, 0.5353], ["Ga", 0.1663, 0.167, 0.5357], ["Ga", 0.3318, 0.4993, 0.5348], ["Ga", 0.4992, 0.8333, 0.5351], ["Ga", 0.4993, 0.3327, 0.5351], ["Ga", 0.6663, 0.6669, 0.5345], ["Ga", 0.8342, 0.0007, 0.5353], ["Ga", 0.6662, 0.1666, 0.5355], ["Ga", 0.8329, 0.4996, 0.5355], ["Ga", 0.9983, 0.8331, 0.5345], ["Ga", 0.0002, 0.3336, 0.5351], ["N", 0.0, 0.5, 0.5215], ["N", 0.1667, 0.8333, 0.5215], ["N", 0.0, 0.0, 0.5215], ["N", 0.1667, 0.3333, 0.5215], ["N", 0.3333, 0.6667, 0.5215], ["N", 0.3333, 0.1667, 0.5215], ["N", 0.5, 0.5, 0.5215], ["N", 0.6667, 0.8333, 0.5215], ["N", 0.5, 0.0, 0.5215], ["N", 0.6667, 0.3333, 0.5215], ["N", 0.8333, 0.6667, 0.5215], ["N", 0.8333, 0.1667, 0.5215], ["Ga", 0.0, 0.5, 0.4804], ["Ga", 0.1667, 0.8333, 0.4804], ["Ga", 0.0, 0.0, 0.4804], ["Ga", 0.1667, 0.3333, 0.4804], ["Ga", 0.3333, 0.6667, 0.4804], ["Ga", 0.3333, 0.1667, 0.4804], ["Ga", 0.5, 0.5, 0.4804], ["Ga", 0.6667, 0.8333, 0.4804], ["Ga", 0.5, 0.0, 0.4804], ["Ga", 0.6667, 0.3333, 0.4804], ["Ga", 0.8333, 0.6667, 0.4804], ["Ga", 0.8333, 0.1667, 0.4804], ["N", 0.1667, 0.6667, 0.4669], ["N", 0.3333, 1.0, 0.4669], ["N", 0.1667, 0.1667, 0.4669], ["N", 0.3333, 0.5, 0.4669], ["N", 0.5, 0.8333, 0.4669], ["N", 0.5, 0.3333, 0.4669], ["N", 0.6667, 0.6667, 0.4669], ["N", 0.8333, 1.0, 0.4669], ["N", 0.6667, 0.1667, 0.4669], ["N", 0.8333, 0.5, 0.4669], ["N", 0.0, 0.8333, 0.4669], ["N", 1.0, 0.3333, 0.4669], ["Ga", 0.1667, 0.6667, 0.4258], ["Ga", 0.3333, 1.0, 0.4258], ["Ga", 0.1667, 0.1667, 0.4258], ["Ga", 0.3333, 0.5, 0.4258], ["Ga", 0.5, 0.8333, 0.4258], ["Ga", 0.5, 0.3333, 0.4258], ["Ga", 0.6667, 0.6667, 0.4258], ["Ga", 0.8333, 1.0, 0.4258], ["Ga", 0.6667, 0.1667, 0.4258], ["Ga", 0.8333, 0.5, 0.4258], ["Ga", 0.0, 0.8333, 0.4258], ["Ga", 1.0, 0.3333, 0.4258], ["N", 0.0, 0.5, 0.4123], ["N", 0.1667, 0.8333, 0.4123], ["N", 0.0, 0.0, 0.4123], ["N", 0.1667, 0.3333, 0.4123], ["N", 0.3333, 0.6667, 0.4123], ["N", 0.3333, 0.1667, 0.4123], ["N", 0.5, 0.5, 0.4123], ["N", 0.6667, 0.8333, 0.4123], ["N", 0.5, 0.0, 0.4123], ["N", 0.6667, 0.3333, 0.4123], ["N", 0.8333, 0.6667, 0.4123], ["N", 0.8333, 0.1667, 0.4123], ["Ga", 0.0, 0.5, 0.3712], ["Ga", 0.1667, 0.8333, 0.3712], ["Ga", 0.0, 0.0, 0.3712], ["Ga", 0.1667, 0.3333, 0.3712], ["Ga", 0.3333, 0.6667, 0.3712], ["Ga", 0.3333, 0.1667, 0.3712], ["Ga", 0.5, 0.5, 0.3712], ["Ga", 0.6667, 0.8333, 0.3712], ["Ga", 0.5, 0.0, 0.3712], ["Ga", 0.6667, 0.3333, 0.3712], ["Ga", 0.8333, 0.6667, 0.3712], ["Ga", 0.8333, 0.1667, 0.3712], ["N", 0.1667, 0.6667, 0.3578], ["N", 0.3333, 1.0, 0.3578], ["N", 0.1667, 0.1667, 0.3578], ["N", 0.3333, 0.5, 0.3578], ["N", 0.5, 0.8333, 0.3578], ["N", 0.5, 0.3333, 0.3578], ["N", 0.6667, 0.6667, 0.3578], ["N", 0.8333, 1.0, 0.3578], ["N", 0.6667, 0.1667, 0.3578], ["N", 0.8333, 0.5, 0.3578], ["N", 0.0, 0.8333, 0.3578], ["N", 1.0, 0.3333, 0.3578], ["H", 0.3333, 1.0, 0.3363], ["H", 0.1667, 0.1667, 0.3363], ["H", 0.3333, 0.5, 0.3363], ["H", 0.5, 0.8333, 0.3363], ["H", 0.6667, 0.6667, 0.3363], ["H", 0.6667, 0.1667, 0.3363], ["H", 0.8333, 0.5, 0.3363], ["H", 0.0, 0.8333, 0.3363], ["H", 1.0, 0.3333, 0.3363], ["Ga", 0.0073, 0.5043, 0.0019], ["Ga", 0.1734, 0.8387, 0.9991], ["Ga", 0.998, 0.9969, 0.0002], ["Ga", 0.1731, 0.3383, 0.997], ["Ga", 0.3359, 0.6717, 0.0026], ["Ga", 0.3426, 0.1719, 0.0012], ["Ga", 0.5065, 0.5003, 0.9988], ["Ga", 0.6648, 0.8365, 0.0], ["Ga", 0.5015, 0.0012, 0.0004], ["Ga", 0.6789, 0.3356, 0.0027], ["Ga", 0.8427, 0.6683, 0.9974], ["Ga", 0.8374, 0.1696, 0.0009], ["N", 0.1695, 0.6724, 0.0146], ["N", 0.3359, 0.0038, 0.014], ["N", 0.1701, 0.1699, 0.0111], ["N", 0.3386, 0.5012, 0.0123], ["N", 0.5019, 0.8361, 0.015], ["N", 0.5096, 0.3374, 0.0141], ["N", 0.6732, 0.6704, 0.011], ["N", 0.8338, 0.0011, 0.0138], ["N", 0.6697, 0.1651, 0.0145], ["N", 0.8408, 0.5045, 0.0146], ["N", 0.0048, 0.8349, 0.0131], ["N", 0.0082, 0.3355, 0.0132], ["Ga", 0.1667, 0.6681, 0.055], ["Ga", 0.3332, 0.9998, 0.0546], ["Ga", 0.1667, 0.1674, 0.0536], ["Ga", 0.3338, 0.4994, 0.054], ["Ga", 0.5006, 0.8342, 0.0552], ["Ga", 0.5014, 0.3342, 0.0548], ["Ga", 0.6682, 0.6673, 0.0533], ["Ga", 0.833, 1.0, 0.0545], ["Ga", 0.6666, 0.1657, 0.055], ["Ga", 0.8346, 0.5015, 0.0549], ["Ga", 0.0006, 0.8329, 0.054], ["Ga", 0.0016, 0.3335, 0.0544], ["N", 0.0, 0.5, 0.068], ["N", 0.1667, 0.8333, 0.068], ["N", 0.0, 0.0, 0.068], ["N", 0.1667, 0.3333, 0.068], ["N", 0.3333, 0.6667, 0.068], ["N", 0.3333, 0.1667, 0.068], ["N", 0.5, 0.5, 0.068], ["N", 0.6667, 0.8333, 0.068], ["N", 0.5, 0.0, 0.068], ["N", 0.6667, 0.3333, 0.068], ["N", 0.8333, 0.6667, 0.068], ["N", 0.8333, 0.1667, 0.068], ["Ga", 0.0, 0.5, 0.1091], ["Ga", 0.1667, 0.8333, 0.1091], ["Ga", 0.0, 0.0, 0.1091], ["Ga", 0.1667, 0.3333, 0.1091], ["Ga", 0.3333, 0.6667, 0.1091], ["Ga", 0.3333, 0.1667, 0.1091], ["Ga", 0.5, 0.5, 0.1091], ["Ga", 0.6667, 0.8333, 0.1091], ["Ga", 0.5, 0.0, 0.1091], ["Ga", 0.6667, 0.3333, 0.1091], ["Ga", 0.8333, 0.6667, 0.1091], ["Ga", 0.8333, 0.1667, 0.1091], ["N", 0.1667, 0.6667, 0.1226], ["N", 0.3333, 1.0, 0.1226], ["N", 0.1667, 0.1667, 0.1226], ["N", 0.3333, 0.5, 0.1226], ["N", 0.5, 0.8333, 0.1226], ["N", 0.5, 0.3333, 0.1226], ["N", 0.6667, 0.6667, 0.1226], ["N", 0.8333, 1.0, 0.1226], ["N", 0.6667, 0.1667, 0.1226], ["N", 0.8333, 0.5, 0.1226], ["N", 0.0, 0.8333, 0.1226], ["N", 1.0, 0.3333, 0.1226], ["Ga", 0.1667, 0.6667, 0.1637], ["Ga", 0.3333, 1.0, 0.1637], ["Ga", 0.1667, 0.1667, 0.1637], ["Ga", 0.3333, 0.5, 0.1637], ["Ga", 0.5, 0.8333, 0.1637], ["Ga", 0.5, 0.3333, 0.1637], ["Ga", 0.6667, 0.6667, 0.1637], ["Ga", 0.8333, 1.0, 0.1637], ["Ga", 0.6667, 0.1667, 0.1637], ["Ga", 0.8333, 0.5, 0.1637], ["Ga", 0.0, 0.8333, 0.1637], ["Ga", 1.0, 0.3333, 0.1637], ["N", 0.0, 0.5, 0.1771], ["N", 0.1667, 0.8333, 0.1771], ["N", 0.0, 0.0, 0.1771], ["N", 0.1667, 0.3333, 0.1771], ["N", 0.3333, 0.6667, 0.1771], ["N", 0.3333, 0.1667, 0.1771], ["N", 0.5, 0.5, 0.1771], ["N", 0.6667, 0.8333, 0.1771], ["N", 0.5, 0.0, 0.1771], ["N", 0.6667, 0.3333, 0.1771], ["N", 0.8333, 0.6667, 0.1771], ["N", 0.8333, 0.1667, 0.1771], ["Ga", 0.0, 0.5, 0.2183], ["Ga", 0.1667, 0.8333, 0.2183], ["Ga", 0.0, 0.0, 0.2183], ["Ga", 0.1667, 0.3333, 0.2183], ["Ga", 0.3333, 0.6667, 0.2183], ["Ga", 0.3333, 0.1667, 0.2183], ["Ga", 0.5, 0.5, 0.2183], ["Ga", 0.6667, 0.8333, 0.2183], ["Ga", 0.5, 0.0, 0.2183], ["Ga", 0.6667, 0.3333, 0.2183], ["Ga", 0.8333, 0.6667, 0.2183], ["Ga", 0.8333, 0.1667, 0.2183], ["N", 0.1667, 0.6667, 0.2317], ["N", 0.3333, 1.0, 0.2317], ["N", 0.1667, 0.1667, 0.2317], ["N", 0.3333, 0.5, 0.2317], ["N", 0.5, 0.8333, 0.2317], ["N", 0.5, 0.3333, 0.2317], ["N", 0.6667, 0.6667, 0.2317], ["N", 0.8333, 1.0, 0.2317], ["N", 0.6667, 0.1667, 0.2317], ["N", 0.8333, 0.5, 0.2317], ["N", 0.0, 0.8333, 0.2317], ["N", 1.0, 0.3333, 0.2317], ["H", 0.3333, 1.0, 0.2531], ["H", 0.1667, 0.1667, 0.2531], ["H", 0.3333, 0.5, 0.2531], ["H", 0.5, 0.8333, 0.2531], ["H", 0.6667, 0.6667, 0.2531], ["H", 0.6667, 0.1667, 0.2531], ["H", 0.8333, 0.5, 0.2531], ["H", 0.0, 0.8333, 0.2531], ["H", 1.0, 0.3333, 0.2531], ["O", 0.9343, 0.1132, 0.8647], ["Ga", 0.8432, 0.4052, 0.7043], ["O", 0.5843, 0.21, 0.8154], ["Ga", 0.4125, 0.0786, 0.8311], ["O", 0.1497, 0.5501, 0.8019], ["Ga", 0.8035, 0.5507, 0.7909], ["O", 0.6789, 0.8467, 0.6272], ["Ga", 0.7128, 0.0123, 0.6457], ["O", 0.4221, 0.6406, 0.9216], ["O", 0.4836, 0.8634, 0.7594], ["O", 0.4135, 0.9319, 0.8102], ["Ga", 0.9998, 0.2557, 0.8409], ["Ga", 0.5187, 0.3092, 0.8881], ["O", 0.5392, 0.0025, 0.6293], ["Ga", 0.9974, 0.3451, 0.6485], ["Ga", 0.344, 0.0125, 0.9392], ["Ga", 0.485, 0.4618, 0.7601], ["O", 0.7341, 0.2061, 0.8739], ["O", 0.3773, 0.1903, 0.9621], ["Ga", 0.7764, 0.1226, 0.7022], ["O", 0.1589, 0.2826, 0.8227], ["O", 0.3856, 0.362, 0.9064], ["Ti", 0.1691, 0.96, 0.6442], ["O", 0.754, 0.7488, 0.6761], ["Ga", 0.1871, 0.4122, 0.7914], ["Ga", 0.3821, 0.9432, 0.7723], ["O", 0.2694, 0.8521, 0.6626], ["Ga", 0.6118, 0.2602, 0.7781], ["Ga", 0.5875, 0.6205, 0.7022], ["O", 0.781, 0.0751, 0.7396], ["O", 0.509, 0.4631, 0.9608], ["O", 0.6775, 0.0251, 0.9126], ["Ga", 0.2059, 0.9387, 0.7151], ["O", 0.0512, 0.424, 0.8587], ["O", 0.992, 0.4846, 0.7287], ["Ti", 0.81, 0.589, 0.8532], ["O", 0.9487, 0.972, 0.963], ["O", 0.4688, 0.1566, 0.6759], ["O", 0.1565, 0.6123, 0.9161], ["O", 0.5373, 0.9553, 0.8575], ["Ga", 0.8024, 0.0067, 0.946], ["O", 0.9934, 0.6166, 0.8614], ["Ga", 0.4556, 0.9881, 0.665], ["O", 0.6344, 0.46, 0.9154], ["O", 0.4804, 0.5151, 0.6258], ["O", 0.7906, 0.6774, 0.8804], ["O", 0.3129, 0.6481, 0.6274], ["Ti", 0.7822, 0.8339, 0.8075], ["Ga", 0.2441, 0.5426, 0.9389], ["Ga", 0.6252, 0.6761, 0.6452], ["O", 0.0344, 0.7696, 0.718], ["O", 0.0289, 0.502, 0.9633], ["Ti", 0.8097, 0.645, 0.9205], ["O", 0.6083, 0.4642, 0.6715], ["Ga", 0.0912, 0.6715, 0.7429], ["O", 0.6202, 0.0015, 0.6796], ["Ti", 0.8505, 0.1427, 0.8936], ["O", 0.4736, 0.9883, 0.9625], ["Ga", 0.1345, 0.1094, 0.8156], ["O", 0.3251, 0.3273, 0.6683], ["O", 0.937, 0.6609, 0.7665], ["O", 0.957, 0.9776, 0.8136], ["Ti", 0.9122, 0.9166, 0.6833], ["O", 0.3913, 0.9466, 0.7104], ["O", 0.2076, 0.361, 0.9553], ["O", 0.1533, 0.3502, 0.6294], ["O", 0.702, 0.7119, 0.9301], ["Ga", 0.3206, 0.4912, 0.6502], ["O", 0.9072, 0.916, 0.7207], ["O", 0.7606, 0.796, 0.7687], ["O", 0.8501, 0.4689, 0.8198], ["O", 0.6372, 0.3359, 0.6291], ["Ga", 0.735, 0.2882, 0.8396], ["O", 0.3281, 0.6885, 0.9647], ["O", 0.8787, 0.6504, 0.9604], ["O", 0.8478, 0.1818, 0.962], ["Ga", 0.5643, 0.3283, 0.9457], ["O", 0.9063, 0.2949, 0.6844], ["Ti", 0.7557, 0.501, 0.6505], ["O", 0.1821, 0.8476, 0.9598], ["Ti", 0.8751, 0.7554, 0.7396], ["O", 0.8615, 0.0418, 0.6749], ["Ga", 0.0189, 0.9537, 0.928], ["O", 0.8811, 0.5333, 0.6772], ["Ga", 0.5236, 0.5529, 0.9252], ["Ga", 0.4207, 0.7966, 0.7234], ["Ga", 0.0414, 0.5379, 0.8307], ["Ga", 0.054, 0.675, 0.9413], ["O", 0.0289, 0.9752, 0.6283], ["Ga", 0.2929, 0.2935, 0.7063], ["Ga", 0.4715, 0.8321, 0.9417], ["O", 0.4609, 0.4449, 0.7227], ["O", 0.1646, 0.5154, 0.6708], ["Ga", 0.4886, 0.1493, 0.7161], ["O", 0.5133, 0.1862, 0.9178], ["O", 0.3246, 0.1302, 0.6288], ["O", 0.5726, 0.7652, 0.7227], ["O", 0.9108, 0.0289, 0.9147], ["O", 0.1104, 0.965, 0.6802], ["O", 0.711, 0.3347, 0.9641], ["O", 0.9968, 0.4987, 0.6291], ["Ga", 0.2775, 0.2557, 0.9361], ["O", 0.4779, 0.6274, 0.6724], ["O", 0.64, 0.8715, 0.9624], ["Ga", 0.1746, 0.669, 0.6456], ["O", 0.6221, 0.4359, 0.7766], ["O", 0.2753, 0.0829, 0.8114], ["O", 0.1599, 0.3282, 0.718], ["O", 0.3984, 0.908, 0.9134], ["O", 0.4769, 0.1259, 0.7573], ["O", 0.0014, 0.7883, 0.9161], ["O", 0.7281, 0.6171, 0.7252], ["Ga", 0.5709, 0.9184, 0.8212], ["Ga", 0.8731, 0.3549, 0.944], ["O", 0.7789, 0.646, 0.6271], ["O", 0.206, 0.0727, 0.9239], ["Ti", 0.8485, 0.1886, 0.7777], ["O", 0.7939, 0.6714, 0.8181], ["O", 0.7905, 0.31, 0.7703], ["O", 0.4422, 0.1325, 0.8679], ["O", 0.3652, 0.47, 0.7823], ["O", 0.684, 0.2448, 0.7144], ["O", 0.1145, 0.7867, 0.6241], ["O", 0.0313, 0.2681, 0.7741], ["O", 0.9531, 0.3151, 0.9118], ["O", 0.2142, 0.8613, 0.7551], ["O", 0.2445, 0.6505, 0.7267], ["Ti", 0.5419, 0.0425, 0.8892], ["Ga", 0.6681, 0.8937, 0.7538], ["Ga", 0.462, 0.2901, 0.6535], ["O", 0.6648, 0.4051, 0.8602], ["Ga", 0.1379, 0.4731, 0.7096], ["O", 0.847, 0.1808, 0.6284], ["O", 0.8875, 0.5052, 0.9179], ["O", 0.8531, 0.2322, 0.819], ["Ga", 0.012, 0.4968, 0.8916], ["O", 0.7149, 0.9922, 0.7917], ["O", 0.3052, 0.1386, 0.7198], ["O", 0.6268, 0.7906, 0.8265]]}, "definitions": "The barrier for holes is the channel's valence edge less the insulator's, and that for electrons is the insulator's conduction edge less the channel's. By our own rule, the glass's valence edge passes over one filled level for every 20 anions, which in oxides usually puts it 0.2 to 0.7 eV under the highest, and with nitrogen can put it further. Its conduction edge passes over up to as many empty levels that are spread over fewer than ten atoms.", "run_times": ["r²SCAN and HSE06 on the channel's crystal (4 atoms): 11 s on 16 vCPUs (Intel Xeon).", "melt, quench and vibrations of the glass with PET-MAD, 6 runs (117 atoms): 940 to 2,335 s each on 4 vCPUs (AMD EPYC, Intel Xeon).", "r²SCAN relaxation of the glass in the DFT code, 6 runs (117 atoms): 275 to 607 s each on 16 vCPUs (Intel Xeon).", "levels of the glass in the DFT code, once with HSE06 and twice with dielectric-dependent PBE0, 6 runs (117 atoms): 354 to 518 s each on 16 vCPUs (AMD EPYC, Intel Xeon).", "melt and quench of the insulator on the channel with PET-MAD, 10 runs (307 atoms): 1,610 to 1,977 s each on 16 vCPUs (AMD EPYC).", "r²SCAN relaxation of the stack in the DFT code, 10 runs (397 atoms): 468 to 921 s each on 16 vCPUs (AMD EPYC, Intel Xeon)."]}